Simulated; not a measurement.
{"formula": "Na2Ba2B10O17(OH)2", "space_group": "C2", "property": "Seebeck coefficient against doping and temperature", "of": {"carriers": "holes"}, "method": {"name": "Boltzmann equation at a constant relaxation time, on r²SCAN's bands with spin–orbit coupling", "program": "The DFT code and BoltzTraP2 26.3.1", "known_error": "In our only tests with gaps over 1 eV in r²SCAN, on three oxides and TiCoSb, whose gaps reach 2.2 eV, it fell short of all 14 measured coefficients, typically by a third. Our checks add no k-points between the lines that a note describes, so a value can occasionally be off by several times what they show, above all where many bands cross near an edge, as in a supercell."}, "notes": ["Each mass is that of one parabolic band with as many holes and the same conductivity or Seebeck coefficient.", "The values without an axis are for grains of all orientations side by side. In so low a symmetry the axes are the conductivity's principal ones, which are found anew at each doping and temperature.", "While one sign of carrier conducts, the coefficient depends on how the relaxation time changes with energy, and not on its length. The second set of values has scattering in proportion to the density of states, which in doped crystals missed measurements by more, nearly always falling short, and sometimes had the wrong sign.", "The highest power factor is sought among the dopings of 10¹⁷ to 10²¹ per cm³ that give the coefficient the carriers' own sign, and leave the Fermi level within 0.5 eV of the gap.", "Doping only moves the Fermi level in the static crystal's bands, which is crude at 10²¹ per cm³. Phonon drag and polarons are left out, and whether the crystal can be so doped or so heated isn't calculated.", "The remaining notes are on the crystal's structure and ground state.", "The gap in r²SCAN is typically 20 to 30% too narrow, by our tests."], "caution": "Some of these results are doubtful; see the notes after them.", "values": {"net_doping_per_cm3": [1e+18, 1e+19, 1e+20, 1e+21], "seebeck_coefficient_microvolt_per_K": {"300 K": [738, 539, 341, 137], "600 K": [752, 554, 354, 144], "900 K": [766, 568, 369, 162]}, "seebeck_coefficient_with_scattering_by_density_of_states_microvolt_per_K": {"300 K": [721, 523, 326, 140], "600 K": [758, 560, 361, 155], "900 K": [784, 585, 386, 185]}, "seebeck_coefficient_by_axis_microvolt_per_K": {"best conducting": {"300 K": [743, 545, 346, 141], "600 K": [754, 556, 356, 146], "900 K": [768, 569, 370, 164]}, "second": {"300 K": [751, 552, 353, 145], "600 K": [756, 558, 358, 147], "900 K": [769, 571, 372, 165]}, "third": {"300 K": [679, 481, 282, 78], "600 K": [721, 522, 323, 117], "900 K": [740, 542, 342, 136]}}, "conductivity_over_relaxation_time_1e18_per_ohm_m_s": {"300 K": [0.0016, 0.016, 0.16, 1.4], "600 K": [0.001, 0.01, 0.099, 0.86], "900 K": [0.00074, 0.0074, 0.073, 0.64]}, "conductivity_over_relaxation_time_by_axis_1e18_per_ohm_m_s": {"best conducting": {"300 K": [0.0032, 0.032, 0.32, 2.8], "600 K": [0.002, 0.02, 0.2, 1.8], "900 K": [0.0015, 0.015, 0.15, 1.3]}, "second": {"300 K": [0.0011, 0.011, 0.11, 1.0], "600 K": [0.00074, 0.0074, 0.073, 0.65], "900 K": [0.00055, 0.0055, 0.055, 0.48]}, "third": {"300 K": [0.00054, 0.0054, 0.051, 0.32], "600 K": [0.00023, 0.0023, 0.022, 0.17], "900 K": [0.00015, 0.0015, 0.015, 0.12]}}, "fermi_level_below_the_valence_band_top_eV": {"300 K": [-0.18, -0.12, -0.06, 0.01], "600 K": [-0.39, -0.27, -0.15, -0.02], "900 K": [-0.61, -0.43, -0.25, -0.06]}, "conductivity_mass_in_electron_masses": {"300 K": [17, 17, 18, 20], "600 K": [28, 28, 28, 33], "900 K": [38, 38, 39, 44]}, "seebeck_mass_in_electron_masses": {"300 K": [6.6, 6.6, 6.5, 5.4], "600 K": [3.7, 3.7, 3.6, 2.9], "900 K": [2.8, 2.8, 2.7, 2.3]}, "highest_power_factor_over_relaxation_time_1e10_W_per_m_K2_s": {"300 K": 3.0, "600 K": 2.1, "900 K": 1.8}, "doping_at_that_power_factor_per_cm3": {"300 K": 5e+20, "600 K": 5e+20, "900 K": 7e+20}, "seebeck_coefficient_at_that_power_factor_microvolt_per_K": {"300 K": 200, "600 K": 203, "900 K": 202}, "gap_of_these_bands_eV": 5.47}, "structure": {"cell": {"a": 11.452, "b": 6.678, "c": 9.339, "beta": 93.68}, "sites": [["Na", "2a", 0, -0.0026, 0], ["Na", "2a", 0, 0.4821, 0], ["Ba", "4c", 0.1685, 0.1899, 0.3934], ["H", "4c", 0.2119, 0.8559, 0.828], ["B", "4c", 0.0325, 0.5194, 0.6735], ["B", "4c", 0.0521, 0.8854, 0.6365], ["B", "4c", 0.1173, 0.7515, 0.23], ["B", "4c", 0.1637, 0.2086, 0.7245], ["B", "4c", 0.2485, 0.2507, 0.9721], ["O", "2b", 0, 0.9582, 0.5], ["O", "4c", 0.0295, 0.9024, 0.2491], ["O", "4c", 0.066, 0.3236, 0.6517], ["O", "4c", 0.069, 0.5475, 0.2591], ["O", "4c", 0.0942, 0.6741, 0.6232], ["O", "4c", 0.1404, 0.7506, 0.0718], ["O", "4c", 0.1501, 0.2236, 0.8834], ["O", "4c", 0.1588, 0.001, 0.6759], ["O", "4c", 0.2257, 0.7962, 0.3131], ["O", "4c", 0.2285, 0.2788, 0.1146]], "relaxed_in": "r²SCAN", "starting_structure": "a measured one from the Crystallography Open Database"}, "ground_state": {"method": "r²SCAN", "program": "dft", "energy_above_hull_meV_per_atom": 0, "magnetic_order": "none"}, "notes_on_the_results": {"notes": ["The holes are so heavy that they may hop rather than move in bands, which the calculation assumes.", "The bands have a gap of 5.47 eV, against a gap of 5.47 eV without spin–orbit coupling.", "Within 0.3 eV of their top, the valence bands have maxima at Γ (one valley).", "The sums count the calculated bands' states within 1.2 eV of the band edges, with BoltzTraP2's limit on the Fermi function's argument (fd._FD_XMAX) set to 60. For the second set, our script finds the mean squared velocity at each energy in bins of 0.005 meV, on up to eight randomly shifted k-meshes.", "BoltzTraP2 interpolated the bands from 554 k-points that symmetry leaves distinct, and misses further points near the edges by about 1 meV. The crystal's lattice planes lie up to 9.3 Å apart, so each k-point near a band edge was put on a line of 16 across the zone, at right angles to those planes. As a check, the sums were repeated with lines of half as many, and with a Fourier series that is smoother from one line to the next, each time with other random shifts. That changes the given tables of Seebeck coefficients and conductivities by 1% or less, with a coefficient's size taken as at least 86 μV/K and at most 500."]}, "run_times": {"this_property": ["r²SCAN+SOC single point with band energies, 3 runs (35 atoms, 30 k-points): from 31 s (bands at 12 k-points) to 67 s (bands at 69 k-points) on 16 vCPUs (AMD EPYC), summing to 2.5 min.", "r²SCAN+SOC single point with band energies, 3 runs (35 atoms, 30 k-points): from 2.4 min (bands at 154 k-points) to 16 min (bands at 155 k-points) on 16 vCPUs (Intel Xeon), summing to 25 min.", "BoltzTraP2, band interpolation and Boltzmann transport, 3 runs (35 atoms, 22 bands): from 34 s to 45 s (both of those: 554 irreducible k-points) on 4 vCPUs (AMD EPYC), summing to 2.0 min.", "BoltzTraP2, band interpolation and search for valleys (35 atoms, 22 bands, 96 irreducible k-points): 3 s on 4 vCPUs (Intel Xeon).", "Together these used 7.4 vCPU-hours."]}}